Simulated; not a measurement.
{"formula": "Ti5MnGa2", "space_group": "I4/mmm", "property": "optical response and colour of a metal", "method": {"name": "r²SCAN", "program": "dft", "known_error": "In our tests on 21 metals, its reflectance near 633 nm missed the measured one by 4 percentage points in the median, but by 19 to 28 in copper, TiN and AuAl₂, and in an earlier test by 38 in VN."}, "notes": ["The spectrum is that of independent particles, without local fields or spin–orbit coupling. The free electrons' damping isn't calculated, but taken as 0.1 eV. The transitions between bands are smeared by 0.1 eV, and their lifetimes, which would smooth peaks and dips, are left out.", "A reflectance is a flat surface's at normal incidence, and the colour is that of its mirror reflection in daylight. They and ε are means over polarisations. The film is free-standing and has that mean ε, and the sunlight is AM1.5G. The sphere is far smaller than the wavelength, and a value for a range is a mean over photon energy.", "These are the figures of the magnetic order that is given, and can change much with that order. The plasma energy and colour can be far off if the moments are false.", "The lowest plasmon is taken as the first energy at which ε₁ rises through zero with an ε₂ under 2, or under 5 if that zero is sharp. The strongest peak of energy loss can lie far higher. Over 8 eV ε₁ often grazes zero, so the plasmon can be many eV wide, and another zero could have counted. Its energy hasn't been tested against measurement.", "The remaining notes are on the crystal's structure and ground state.", "r²SCAN can give a metal moments that are too large, or that the real one lacks, and can choose the wrong order."], "structure": {"cell": {"a": 4.525, "c": 12.116}, "sites": [["Ti", "2a", 0, 0, 0], ["Ti", "8g", 0, 0.5, 0.1216], ["Mn", "2b", 0, 0, 0.5], ["Ga", "4e", 0, 0, 0.2486]], "relaxed_in": "r²SCAN", "starting_structure": "a calculated one from the Alexandria database"}, "values": {"unscreened_plasma_energy_of_free_electrons_eV": 2.93, "least_unscreened_plasma_energy_over_polarisations_eV": 2.31, "polarisation_of_plasmon_and_onset": "across c", "lowest_plasmon_eV": 16.79, "interband_onset_eV": null, "reflectance_percent": {"450 nm": 55, "550 nm": 53, "633 nm": 52, "650 nm": 53}, "permittivity_at_633_nm": {"ε1": 5.4, "ε2": 23}, "interband_ε2": {"0.5 eV": 40, "0.75 eV": 43, "1 eV": 36, "1.25 eV": 32, "1.5 eV": 30, "2 eV": 22, "3 eV": 17, "5 eV": 8.2}, "colour_CIELAB": {"L*": 78, "a*": 0, "b*": -2, "C*": 2}, "sunlight_absorbed_by_an_opaque_piece_percent": 44, "daylight_through_a_10_nm_film_percent": 20, "width_of_hyperbolic_range_eV": 0.0, "absorption_of_a_small_sphere_in_water_um2_per_um3": {"400 to 700 nm": 12, "700 to 1350 nm": 4.3}, "mean_interband_ε2_from_800_to_2500_nm": 36}, "ground_state": {"method": "r²SCAN", "program": "dft", "energy_above_hull_meV_per_atom": 93, "magnetic_order": "ferrimagnetic"}, "notes_on_the_results": {"notes": ["The free electrons' plasma energy is 2.93 eV (3.2 across c and 2.3 along c). The plasmon is given for light polarised across c, where the crystal conducts best. That polarisation's ε₁ first rises through zero at 0.50 eV, but with an ε₂ of 44 that is too damped to count as a plasmon. The lowest zero that is sharp, or has little loss, is the plasmon at 16.79 eV.", "For light polarised across c, the ε₂ of the transitions between bands is already over 1 at 0.3 eV, the lowest energy that is looked at, so no onset is given. A clear window, in which it stays under 1 just above the plasmon, is looked for only where the plasmon lies under 5 eV.", "At 633 nm, depending on the polarisation, it reflects 54% across c and 49% along c, a contrast of 5 points.", "The absorption of a small sphere of it in water has no strong, clear peak between 0.5 and 5 eV, but rises to 65 μm² per μm³ by 5 eV. The sphere's plasmon needs ε₁ near −3.5 and a small ε₂.", "From 2.55 eV to 2.81 eV, ε₁ is negative for one polarisation and positive for another, and that is the widest of several such stretches. But to count as hyperbolic it has to be larger in size than ε₂ in both, and no such range is 0.05 eV wide. Within that stretch it comes nearest at 2.75 eV, where ε is −1.7 + 19i across c and 2.3 + 25i along c."]}, "run_times": {"this_property": ["r²SCAN single point with independent-particle optics (8 atoms, 800 k-points, 400-point k-mesh for the optics, 121 bands, k·p interpolation between the k-points, spin-polarised): 3.7 min on 4 vCPUs (Intel Xeon)."]}}